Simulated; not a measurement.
{"formula": "LiMg2RuH7", "space_group": "P6_3/mmc", "property": "self-trapping of a carrier as a small polaron", "of": {"carrier": "electron"}, "method": {"name": "r²SCAN supercell at one k-point, searched from several distortions in PBEsol, with the carrier's self-interaction avoided by taking its energy from an orbital of the distorted, neutral cell and its forces from a run with a twentieth of it", "program": "VASP 6.6.1, with our DFT code for the permittivities", "known_error": "In 34 cases in oxides and halides, of which only three were free holes, it agreed with measurement on whether a carrier traps itself."}, "notes": ["A starting distortion around a single atom was calculated for Ru, and for no other element.", "Only a few of the crystal's bonds and sites were distorted, so a trap elsewhere isn't ruled out.", "The remaining notes are on the crystal's structure and ground state.", "The gap in r²SCAN is typically 20 to 30% too narrow, by our tests."], "values": {"trapping_energy_eV": 0.0}, "structure": {"cell": {"a": 4.676, "c": 10.605}, "sites": [["Li", "2b", 0, 0, 0.25], ["Mg", "4f", "1/3", "2/3", 0.0755], ["Ru", "2a", 0, 0, 0], ["H", "2c", "1/3", "2/3", 0.25], ["H", "12k", 0.1658, 0.3316, 0.5951]], "relaxed_in": "r²SCAN", "starting_structure": "a measured one, of the deuterated compound, from the Crystallography Open Database"}, "ground_state": {"method": "r²SCAN", "program": "our DFT code", "energy_above_hull_meV_per_atom": 0, "magnetic_order": "none"}, "notes_on_the_results": {"notes": ["The supercell has 88 atoms, and its images lie 9.4 Å apart. In that cell, at one mean-value k-point, away from Γ, VASP relaxed one starting distortion with PBEsol, in which it never bound the electron, and then that one with r²SCAN. In r²SCAN, at that k-point, the undistorted cell's lowest empty orbital is 79% on Ru and 13% on H, counting only what lies within spheres about the atoms, which would miss much of it if it is s-like.", "No self-trapped electron was found. From the likeliest starting structure it spread too far to count as localised in both functionals, even when the forces that it exerts on the atoms were artificially increased. So the trapping energy is given as 0. A large polaron, wider than the cell, isn't ruled out."]}, "run_times": {"this_property": ["Our DFT code, r²SCAN single point (22 atoms, 75 k-points): 7 s on 4 vCPUs (Intel Xeon).", "Our DFT code, r²SCAN DFPT Γ-point phonons, permittivity and Born charges with their ground state (22 atoms, 75 k-points, further k-points of its own for the field's response): 27 s on 16 vCPUs (AMD EPYC).", "pydefect, finite-size charge corrections: 5 s on 4 vCPUs (AMD EPYC)."]}}